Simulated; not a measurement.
{"formula": "Na2Mg(SeO4)2·2H2O", "space_group": "P-1", "property": "large polarons", "method": {"name": "r²SCAN, by Fröhlich's model and Feynman's solution of it, from the band masses, the Born charges and the vibrations at Γ", "program": "dft", "known_error": "In our tests on six simple semiconductors and halides, the electrons' coupling lay within 20% of the value that follows from measurements in five (listed by Devreese, arXiv:cond-mat/0004497) and was half of it in CuCl (whose measured phonon we took from memory), and holes, edges of d or f bands and compounds of Pb, Bi or Po weren't tested."}, "notes": ["Spin–orbit coupling is left out. Where an edge is made of the levels of Se, other than s levels, it can change that carrier's mass severalfold, and the other values change with the mass.", "Masses are in electron masses, at the polar phonons' energy from each band edge, and α is the Fröhlich coupling. The model leaves out short-range forces, which can trap a carrier whatever its α.", "Here k is in the reciprocal vectors of the cell that is given.", "The remaining notes are on the crystal's structure and ground state.", "The gap in r²SCAN is typically 20 to 30% too narrow, by our tests."], "caution": "Some of these results are doubtful; see the notes after them.", "structure": {"cell": {"a": 5.533, "b": 5.918, "c": 7.191, "alpha": 108.45, "beta": 98.67, "gamma": 107.39}, "sites": [["Na", "2i", 0.3405, 0.7171, 0.2521], ["Mg", "1a", 0, 0, 0], ["H", "2i", 0.079, 0.1545, 0.7002], ["H", "2i", 0.1419, 0.1202, 0.3901], ["Se", "2i", 0.3331, 0.6662, 0.7594], ["O", "2i", 0.068, 0.9588, 0.2703], ["O", "2i", 0.0912, 0.6678, 0.8705], ["O", "2i", 0.2846, 0.3643, 0.6274], ["O", "2i", 0.3501, 0.8319, 0.6163], ["O", "2i", 0.3919, 0.2301, 0.058]], "relaxed_in": "r²SCAN", "starting_structure": "a calculated one from the Open Quantum Materials Database"}, "values": {"electron_frohlich_coupling": 3.13, "electron_polaron_binding_meV": 176, "electron_polaron_mass_m_e": 1.1, "hole_frohlich_coupling": null, "hole_polaron_binding_meV": null, "hole_polaron_mass_m_e": null, "mean_longitudinal_polar_phonon_meV": 54}, "ground_state": {"method": "r²SCAN", "program": "dft", "energy_above_hull_meV_per_atom": 0, "magnetic_order": "none"}, "notes_on_the_results": {"notes": ["ε∞ is 2.55 and ε₀ is 6.89, and 1/ε∞ − 1/ε₀, as a mean over directions, is 0.247. The longitudinal polar modes that screen most lie between 18 and 117 meV. One mean stands for them only roughly.", "Electrons, at Γ: the conductivity mass is 0.55, and α uses ⟨√m⟩² = 0.55. Summed over the polar modes, α is 3.13, and with a mean phonon of 54 meV the length √(ħ/2mω) is 11.4 Å. The polaron is bound by 176 meV, and its mass is 1.1.", "Holes, at the zone-boundary point k = (0, 0.5, −0.5): the conductivity mass is 4.2, and α uses ⟨√m⟩² = 4.8. Summed over the polar modes, α is 9.21, and with a mean phonon of 54 meV the length √(ħ/2mω) is 3.8 Å. The polaron is bound by 644 meV, and its mass is 690. With the band's anisotropy, the coupling is taken to add to the polaron's mass as α = 10.75 would in a round band. By direction and band, the masses run from about 2.3 to 10 or more, so one mass stands for them only roughly. The polaron's binding and mass are unsure, since so strongly coupled a carrier may well trap itself and hop, which a large polaron's model doesn't describe. None of these numbers for the holes counts as a value, since in r²SCAN another valley at a point near k = (−0.06, 0.23, 0.2), or a flat stretch of the band, lies within 0.05 eV of their edge, and the model leaves that out."]}, "run_times": {"this_property": ["r²SCAN DFPT Γ-point phonons, permittivity and Born charges with their ground state (19 atoms, 48 k-points, further k-points of its own for the field's response): 28 s on 16 vCPUs (AMD EPYC).", "r²SCAN single point with band energies, 4 runs (19 atoms, 48 k-points): from 4 s (bands at 45 k-points) to 20 s (bands at 189 k-points) on 16 vCPUs, summing to 50 s.", "r²SCAN single point with band energies (19 atoms, 48 k-points, bands at 23 k-points): 16 s on 4 vCPUs (Intel Xeon).", "Together these used 22 vCPU-minutes."]}}